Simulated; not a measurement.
{"material": "amorphous Si₆₂Li₂₁Al₁₇ oxide", "family": "silicate glasses and oxynitrides", "design": {"base": "Si", "second": "Li", "second_percent": 21, "third": "Al", "third_percent": 17, "fourth": null, "fourth_percent": 0, "nitrogen": 0}, "nominal_atomic_percent": {"Al": 6.54, "Li": 8.08, "O": 61.54, "Si": 23.85}, "method": "One cell of this glass, which learned potentials quenched from the melt and DFT then relaxed. One cell's values scatter about the glass's. Springs kept the hot anions from pairing. So fast a quench leaves more disorder than a real glass has, and the composition may really crystallise or unmix. VASP then calculated the cells in r²SCAN+rVV10 at one k-point, without spin. A cell counts as relaxed if no force is over 0.15 eV/Å. A learned potential proposes how the ions follow a strain or a field, and directions in which it slides are pinned. That can leave one cell's modulus a fifth too high. The moduli are Voigt's averages, an upper bound. Neighbours are counted within 1.32 times the cation's usual distance to its three nearest anions, and their means are over the cations. The mean bond length averages each kind of bond's median. The formation energy is from the elements' crystals and molecules, whose runs had their own cutoff and k-meshes, with no correction. The electrons' responses are plain r²SCAN's. The spectrum is of independent electrons on a finer mesh, with the empty bands raised by HSE06's shift. Tauc's line is fitted where α is 30,000 to 200,000 per cm, and no gap is given where it ends well below the cells' lowest transitions. The index is at 633 nm, from ε∞ in a finite field, with that spectrum's dispersion.", "check_against_measurements": {"summary": "Against measurements on dense films and bulk glasses of oxides and oxynitrides, this method's mean error, and its root-mean-square error in a change, were: density 1% low and 5% (45 cases); Young's modulus 18% low and 21% (29 cases); index 1% high and 3% (34 cases); dielectric constant κ 3% low and 37% (76 cases); Tauc gap 13% low and 23% (31 cases, and 1 with no value). Over amorphous materials of all sorts, they were 1% high and 2% for 50 bond lengths, and 1% high and 13% for 53 coordination numbers. No formation energy or thermal conductivity was compared.", "properties": {"density": {"bar": "met", "least_change_taken_as_resolved": "12%"}, "Young's modulus": {"bar": "missed, with an error in a change of 21% (23% among films), against a bar of 11% and 64% for predicting no change", "least_change_taken_as_resolved": "26%"}, "refractive index": {"bar": "missed, with an error in a change of 4.1% among films, against a bar of 3.5% and 19% for predicting no change", "least_change_taken_as_resolved": "7%"}, "dielectric constant κ": {"bar": "missed, with an error in a change of 37% (45% among films), against a bar of 15% and 90% for predicting no change", "least_change_taken_as_resolved": "45%"}, "Tauc gap": {"bar": "missed, with an error in a change of 23%, against a bar of 9% and 39% for predicting no change", "least_change_taken_as_resolved": "26%"}, "mean bond length": {"bar": "missed, with an error in a change of 2.7% among films, against a bar of 2% and 22% for predicting no change", "least_change_taken_as_resolved": "4%"}, "mean coordination number": {"bar": "missed, with an error in a change of 13% (15% among films), against a bar of 10% and 69% for predicting no change", "least_change_taken_as_resolved": "17%"}}}, "atoms_in_the_cell": {"Al": 6, "Li": 8, "O": 61, "Si": 24}, "density_g_per_cm3": 2.434, "youngs_modulus_gpa": 59.274, "mean_coordination": 4.053, "mean_bond_length_angstrom": 1.75, "formation_energy_ev_per_atom": -2.937, "bulk_modulus_gpa": 39.249, "shear_modulus_gpa": 23.742, "failures": [], "structure_from_the_learned_potential": {"cubic_cell_side_angstrom": 10.838, "positions_angstrom": {"Al": [[2.315, 6.283, 8.656], [4.064, 10.496, 2.079], [8.698, 3.762, 8.116], [10.418, 10.765, 9.962], [9.038, 0.824, 4.756], [3.595, 5.128, 1.177]], "Li": [[6.017, 3.866, 9.785], [10.745, 7.71, 8.249], [8.608, 3.767, 5.364], [2.451, 0.766, 5.169], [8.144, 0.23, 1.451], [5.5, 0.992, 10.031], [2.68, 6.996, 3.141], [7.162, 9.214, 4.329]], "O": [[5.68, 0.942, 7.146], [3.072, 7.593, 7.738], [4.881, 0.932, 1.059], [6.456, 6.055, 6.212], [3.912, 10.785, 3.858], [0.31, 5.587, 0.678], [1.17, 7.419, 9.658], [5.228, 3.337, 7.908], [4.533, 3.741, 0.557], [10.638, 6.656, 5.59], [5.648, 9.532, 5.559], [4.001, 8.111, 3.949], [10.294, 6.713, 2.912], [9.088, 2.48, 4.045], [8.507, 2.29, 1.381], [8.87, 10.819, 3.224], [7.678, 0.152, 5.616], [3.125, 9.692, 6.014], [9.75, 4.384, 6.811], [8.287, 7.428, 7.786], [2.9, 10.169, 8.601], [6.052, 7.258, 8.582], [8.91, 0.569, 10.556], [0.264, 9.441, 2.804], [6.83, 2.234, 10.138], [0.931, 9.099, 7.092], [5.243, 9.212, 2.045], [0.217, 2.648, 2.226], [6.909, 9.749, 7.938], [2.298, 4.513, 2.263], [10.402, 0.193, 5.615], [4.244, 6.421, 2.158], [1.033, 0.899, 9.877], [3.228, 1.987, 8.901], [1.331, 0.85, 7.283], [7.458, 4.962, 8.503], [9.253, 4.51, 2.309], [3.113, 4.73, 8.331], [5.794, 2.796, 5.355], [6.397, 7.448, 3.823], [6.439, 7.201, 1.332], [8.415, 5.917, 4.606], [7.742, 2.742, 7.016], [8.821, 6.557, 0.646], [3.02, 2.798, 6.492], [9.262, 3.071, 9.597], [0.765, 5.902, 7.847], [2.497, 10.129, 1.468], [9.981, 10.39, 8.285], [2.771, 5.897, 10.66], [2.746, 2.071, 1.659], [4.96, 2.772, 2.92], [2.016, 2.589, 4.117], [0.092, 9.533, 0.246], [3.822, 4.451, 4.685], [6.253, 4.843, 3.846], [8.517, 8.887, 1.78], [1.28, 4.622, 5.549], [1.622, 7.705, 1.472], [7.696, 8.615, 10.214], [9.123, 8.475, 4.316]], "Si": [[9.477, 2.924, 2.508], [7.8, 7.8, 0.79], [9.653, 6.931, 4.378], [0.134, 10.567, 7.038], [4.339, 2.4, 1.463], [2.51, 3.668, 5.234], [1.155, 9.305, 1.412], [7.255, 8.386, 8.692], [2.557, 9.057, 7.425], [8.364, 2.099, 10.536], [9.513, 9.372, 2.976], [5.179, 3.702, 4.189], [9.869, 5.81, 1.611], [6.166, 2.473, 6.889], [6.806, 6.124, 4.629], [2.123, 0.786, 8.739], [7.043, 6.277, 7.713], [5.276, 7.651, 2.513], [6.497, 10.51, 6.568], [1.763, 3.011, 2.519], [1.399, 6.706, 0.212], [3.578, 3.28, 7.963], [4.167, 9.471, 4.788], [0.185, 5.343, 6.507]]}}, "structure_relaxed_by_dft": {"cubic_cell_side_angstrom": 10.841, "positions_angstrom": {"Al": [[2.318, 6.286, 8.664], [4.071, 10.502, 2.08], [8.706, 3.751, 8.119], [10.412, 10.755, 9.975], [9.033, 0.837, 4.757], [3.597, 5.136, 1.172]], "Li": [[6.011, 3.868, 9.803], [10.745, 7.709, 8.241], [8.608, 3.789, 5.362], [2.496, 0.793, 5.211], [8.113, 0.212, 1.455], [5.487, 0.978, 10.025], [2.682, 6.989, 3.152], [7.164, 9.241, 4.311]], "O": [[5.679, 0.939, 7.15], [3.076, 7.597, 7.749], [4.881, 0.931, 1.053], [6.464, 6.049, 6.215], [3.911, 10.793, 3.859], [0.318, 5.587, 0.67], [1.169, 7.432, 9.659], [5.226, 3.339, 7.908], [4.538, 3.747, 0.557], [10.642, 6.657, 5.594], [5.645, 9.534, 5.556], [3.994, 8.115, 3.951], [10.302, 6.715, 2.911], [9.086, 2.488, 4.045], [8.502, 2.285, 1.382], [8.879, 10.834, 3.225], [7.671, 0.152, 5.6], [3.13, 9.705, 6.025], [9.752, 4.386, 6.817], [8.301, 7.422, 7.788], [2.894, 10.176, 8.611], [6.06, 7.255, 8.587], [8.906, 0.554, 10.566], [0.273, 9.448, 2.811], [6.829, 2.221, 10.133], [0.932, 9.106, 7.092], [5.256, 9.224, 2.059], [0.213, 2.646, 2.223], [6.92, 9.742, 7.925], [2.301, 4.515, 2.257], [10.387, 0.193, 5.622], [4.25, 6.424, 2.155], [1.02, 0.895, 9.89], [3.222, 1.99, 8.906], [1.322, 0.857, 7.293], [7.466, 4.953, 8.507], [9.259, 4.512, 2.299], [3.104, 4.729, 8.336], [5.786, 2.789, 5.354], [6.396, 7.452, 3.828], [6.444, 7.208, 1.334], [8.42, 5.918, 4.602], [7.743, 2.741, 7.017], [8.833, 6.57, 0.647], [3.02, 2.793, 6.488], [9.272, 3.054, 9.599], [0.774, 5.905, 7.849], [2.506, 10.13, 1.469], [9.981, 10.389, 8.296], [2.779, 5.908, 10.652], [2.745, 2.071, 1.647], [4.957, 2.765, 2.92], [2.019, 2.587, 4.109], [0.091, 9.526, 0.255], [3.819, 4.455, 4.681], [6.256, 4.839, 3.845], [8.521, 8.898, 1.785], [1.273, 4.614, 5.548], [1.626, 7.703, 1.478], [7.699, 8.619, 10.216], [9.126, 8.481, 4.318]], "Si": [[9.472, 2.925, 2.505], [7.807, 7.809, 0.792], [9.659, 6.936, 4.378], [0.126, 10.57, 7.042], [4.339, 2.401, 1.458], [2.508, 3.668, 5.229], [1.163, 9.305, 1.418], [7.266, 8.385, 8.691], [2.558, 9.061, 7.432], [8.365, 2.088, 10.54], [9.522, 9.385, 2.98], [5.179, 3.7, 4.187], [9.879, 5.812, 1.606], [6.165, 2.473, 6.889], [6.809, 6.123, 4.627], [2.113, 0.789, 8.752], [7.052, 6.269, 7.717], [5.28, 7.656, 2.517], [6.498, 10.511, 6.563], [1.761, 3.01, 2.511], [1.403, 6.713, 0.208], [3.576, 3.282, 7.963], [4.163, 9.476, 4.791], [0.186, 5.345, 6.511]]}}, "run_times": ["melt and quench on the learned potential PET-MAD-S 1.6 (with VASP's single points, to correct its pressure), 6 runs (99 to 103 atoms): 5,645 to 6,106 s each on 4 vCPUs (AMD EPYC).", "r²SCAN+rVV10 relaxation in VASP, 6 runs (99 to 103 atoms): 435 to 949 s each on 16 vCPUs (AMD EPYC, Intel Xeon).", "r²SCAN response to a field in VASP, 4 runs (99 to 103 atoms): 671 to 2,001 s each on 16 vCPUs (AMD EPYC, Intel Xeon).", "r²SCAN response to a field in VASP (again, by damped steps, as the Born charges had missed their sum rule), 3 runs (99 to 100 atoms): 1,915 to 2,756 s each on 16 vCPUs (AMD EPYC).", "r²SCAN+rVV10 force constants in VASP, 4 runs (99 to 103 atoms): 510 to 684 s each on 16 vCPUs (AMD EPYC, Intel Xeon).", "r²SCAN+rVV10 elastic constants in VASP, 6 runs (99 to 103 atoms): 765 to 1,120 s each on 16 vCPUs (AMD EPYC, Intel Xeon).", "HSE06 levels in VASP, 4 runs (99 to 103 atoms): 94 to 176 s each on 16 vCPUs (AMD EPYC, Intel Xeon).", "r²SCAN optical spectrum in VASP, 4 runs (99 to 103 atoms): 354 to 713 s each on 16 vCPUs (AMD EPYC)."]}